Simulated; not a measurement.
{"formula": "Ba", "space_group": "Im-3m", "property": "relaxed structure and ground state", "method": {"name": "vdW-DF3-opt2", "program": "VASP 6.6.1", "in_general": "The crystal is relaxed with density functional theory in VASP, a plane-wave PAW code, using vdW-DF3-opt2, a nonlocal van der Waals functional, with spin. DFT starts from a learned potential's guess (PET-MAD or PET-OMat) where that lies near the starting structure, and from the starting structure too where the guess goes far. A few collinear magnetic orders are tried wherever a moment survives, and the relaxation keeps the starting symmetry unless such an order lowers it. All this is at 0 K, for perfectly ordered crystals, without zero-point energy, spin–orbit coupling or a Hubbard U. VASP gives the energies, forces and stresses, and our own optimiser moves the atoms and the cell, with the stress corrected for the finite cutoff."}, "values": {"volume_Å3_per_atom": 58.53, "density_g_per_cm3": 3.9, "formation_energy_eV_per_atom": 0.0, "band_gap_eV": 0.0, "magnetic_order": "none"}, "structure": {"cell": {"a": 4.892}, "sites": [["Ba", "2a", 0, 0, 0]], "relaxed_in": "vdW-DF3-opt2", "starting_structure": "a measured one from the Crystallography Open Database", "before_relaxation": {"space_group": "Im-3m", "cell": {"a": 5.025}, "sites": [["Ba", "2a", 0, 0, 0]]}}, "measured": ["Measured at 300 K: a = 5.025 Å (Wyckoff, Crystal Structures, volume 1, 1963; COD 9008529). The relaxed volume is 7.7% smaller."], "notes_on_the_results": {"notes": ["Relaxed Ba: space group Im-3m, 1 atom in the primitive cell, 58.53 Å³ per atom, 3.90 g/cm³", "Neighbours: Ba has 14 Ba (8 at 4.24 and 6 at 4.89 Å).", "Formation energy: 0.000 eV per atom, from bcc Ba (space group Im-3m).", "Magnetism: no moments survive from a start with parallel spins.", "Band gap (vdW-DF3-opt2): none, so it is a metal. The density of states at the Fermi level, averaged over about 0.1 eV, is 1.22 per eV per atom."]}, "run_times": {"this_calculation": ["VASP, vdW-DF3-opt2 single point (1 atom, 5×5×5 k-mesh, spin-polarised, light settings): 18 s on 16 vCPUs (AMD EPYC).", "The learned potential PET-OMat, finite-difference Hessian to precondition DFT's relaxation, 2 runs (1 atom): 9 s each on 4 vCPUs (AMD EPYC).", "VASP, vdW-DF3-opt2 relaxation, 2 runs (1 atom): 39 s (13×13×13 k-mesh, 3 steps) and 60 s (9×9×9 k-mesh, 4 steps) on 16 vCPUs (AMD EPYC).", "VASP, vdW-DF3-opt2 single point with band energies (1 atom, 9×9×9 k-mesh, bands at 96 k-points): 20 s on 16 vCPUs (AMD EPYC).", "Together these used 38 vCPU-minutes."]}}